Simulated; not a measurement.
{"formula": "TmRu2Ge2", "space_group": "I4/mmm", "property": "relaxed structure and formation energy", "method": {"name": "r²SCAN", "program": "our DFT code", "known_error": "On compounds of trivalent lanthanides with 4f in the core in our tests, it missed measured volumes by 1.5% and five formation enthalpies by 0.1 eV per atom on average. Its competing phases and elements may have used one too. Put on one zero, their energies agreed within 0.13 meV per atom in nine of ten, but about one magnetic run in fifty ended in another state."}, "notes": ["A learned potential took the relaxation's first steps, and DFT finished it. No distortion of lower symmetry was looked for, except any that an order of spins or orbitals brings, so the crystal may be unstable against one.", "The hull is built from a list of measured and predicted phases of these elements, in the same method. Most of those were relaxed by a learned potential and then loosely by DFT, which in a few left the potential's cell as it was.", "The states at the Fermi level are averaged over about 0.1 eV.", "The formation energy is relative to hcp Tm (taken without spin, though weak 5d moments would lower it by about 25 meV per atom), hcp Ru and diamond Ge.", "Our list of phases has no other structure of this formula, so none was compared.", "Tm is calculated as trivalent, with its 4f electrons held in the core, so their moment and levels are left out. Its PAW file is pslibrary's, regenerated with an added f projector that was set by agreement with VASP.", "Holding 4f in the core leaves false steps in formation energy from one lanthanide to the next. The energy above the hull mostly cancels these steps. A frozen 4f shell overstates the lanthanides' contraction. In our r²SCAN tests against measured cells, insulators' volumes were typically 2% too large with Pr or Nd and 1 to 2% too small with Dy to Tm, against 0.5% too large with Y, La or Lu."], "values": {"formation_energy_eV_per_atom": -0.685, "energy_above_hull_meV_per_atom": 0, "band_gap_eV": 0.0, "states_at_fermi_level_per_eV_per_atom": 0.43, "unenhanced_sommerfeld_coefficient_mJ_per_K2_per_mol_of_atoms": 1.02, "density_g_per_cm3": 9.9, "volume_Å3_per_atom": 17.32, "magnetic_order_without_4f_moments": "none", "dimensions_of_bonding": 3, "is_polar": false, "nearest_neighbours_Å": {"Ru–Ge": 2.41, "Tm–Ru": 3.22}, "neighbours": {"Tm": "8 Ru at 3.22 Å and 8 Ge at 3.24 Å [2 more Ge at 3.59 Å]", "Ru": "4 Ge at 2.41 Å, 4 Ru at 2.99 Å and 4 Tm at 3.22 Å", "Ge": "4 Ru at 2.41 Å, 1 Ge at 2.52 Å and 4 Tm at 3.24 Å [1 more Tm at 3.59 Å]"}, "lowest_mixture_of_other_formulas": [{"formula": "Tm4Ru7Ge6", "space_group": "Im-3m", "share_of_atoms": 0.773, "formation_energy_eV_per_atom": -0.694, "structure_is_by_analogy": true}, {"formula": "Ru2Ge3", "space_group": "Pbcn", "share_of_atoms": 0.136, "formation_energy_eV_per_atom": -0.326, "structure_is_from": "the Materials Project"}, {"formula": "Tm2Ru3Ge5", "space_group": "Ibam", "share_of_atoms": 0.091, "formation_energy_eV_per_atom": -0.658, "structure_is_from": "the Materials Project"}], "energy_above_that_mixture_meV_per_atom": -45}, "structure": {"cell": {"a": 4.226, "c": 9.698}, "sites": [["Tm", "2a", 0, 0, 0], ["Ru", "4d", 0, 0.5, 0.25], ["Ge", "4e", 0, 0, 0.3701]], "relaxed_in": "r²SCAN", "before_relaxation": {"source": "a calculated one from the Materials Project", "space_group": "I4/mmm", "cell": {"a": 4.226, "c": 9.726}, "sites": [["Tm", "2a", 0, 0, 0], ["Ru", "4d", 0, 0.5, 0.25], ["Ge", "4e", 0, 0, 0.3702]]}}, "notes_on_the_results": {"notes": ["The relaxed crystal is itself among the listed phases, one from the Materials Project, and the Materials Project or the COD lists a sample in its space group.", "No lower state came from starting with parallel or opposed spins."]}, "run_times": {"relaxation_and_ground_state": ["The learned potential PET-OMat, first guess at the structure, which DFT may not use (5 atoms): 11 s on 4 vCPUs (AMD EPYC).", "Our DFT code, r²SCAN single point, 13 runs: from 5 s (5 atoms, 400 k-points, light settings) to 25 s (10 atoms, 216 k-points, spin-polarised, light settings) on 4 vCPUs (AMD EPYC), summing to 2.8 min.", "Our DFT code, r²SCAN relaxation (5 atoms, 512 k-points, 5 steps): 8 s on 4 vCPUs (AMD EPYC).", "Our DFT code, r²SCAN relaxation (5 atoms, 1,125 k-points, 4 steps): 13 s on 16 vCPUs (AMD EPYC).", "Our DFT code, r²SCAN single point with band energies (5 atoms, 512 k-points, bands at 284 k-points): 22 s on 4 vCPUs (AMD EPYC).", "Together these used 17 vCPU-minutes."]}}